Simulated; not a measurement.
{"property": "capture of carriers at a defect's level", "host": "β-Si₃N₄", "formula": "Si3N4", "space_group": "P6_3/m", "defect": "B on a site of Si next to P on a site of Si", "symbol": "B_Si–P_Si", "level": "(-1/-2)", "method": "Every value is calculated by DFT, and not measured, in our plane-wave PAW DFT code. Each is under its method's name: the screened hybrid HSE06; DD-r²SCAN, which is r²SCAN with a share of 1/ε∞ = 0.248 of unscreened exact exchange; the middle-range hybrid HISS; or plain r²SCAN, whose gap is too narrow. The cell has 168 sites, on r²SCAN's lattice, with one mean-value k-point and smooth cutoffs centred on 480 eV (HSE06 and HISS) and 510 eV (DD-r²SCAN and r²SCAN). Each charge's start came from a search of many sites, shapes and spins in r²SCAN and HSE06, on an earlier build. HSE06 relaxed those starts. To find two states that a downhill path joins, one charge's structure is then given the other charge and relaxed. Each method relaxed both states at those spins, and followed each along the line through the minima, with closed shells kept unpolarised. Lower electronic states were searched for at both minima's structures, and not at the other points. The points take a looser SCF tolerance than the default, which moved a test's energy by under 0.2 meV. Where the carrier leaves its orbital on the defect, the difference of the two curves is extended as a straight line. Levels have Kumagai and Oba's correction (Phys. Rev. B 89, 195205), and count from that method's own band edges. The ions beyond the cell are added, as a second vibration that a point charge displaces, to the relaxation energies, Huang–Rhys factors, light, barriers and cross-sections. Cross-sections follow Alkauskas, Yan and Van de Walle (Phys. Rev. B 90, 075202), on each method's anharmonic curves. All take HSE06's electron–phonon coupling with the bands within 26 meV of the edge, uncorrected for the cell's charge, and a point charge's Sommerfeld factor at HSE06's harmonic mean mass. That analysis is by our own code. There is no spin–orbit coupling, dispersion term, vibrational entropy or narrowing of the gap by vibrations.", "lab_check": {"result": "This kind missed most of the marks that were set before it was compared with measurements. Only its levels passed. The figures are HSE06's, mostly for Si, Ge and GaN, and no gate oxide or silicon nitride was checked.", "levels": "Passed in HSE06 and DD-r²SCAN, and missed in the other two. 55 of 57 were found, and missed by 0.13 eV on average (10% of the gap), and by up to 0.67. DD-r²SCAN's missed by 0.13, HISS's by 0.18 and r²SCAN's by 0.28. Differences within a host missed by 0.14 eV, which is 90% of their mean size, though those over 0.2 eV had the right sign in 93% of pairs. The only three in oxides (Ga₂O₃ and ZnO) were all about 0.4 eV too shallow (34 to 71% of their depth). HSE06's gaps of GaN and AlN are 8% too narrow, and the other hybrids' 5 to 16% too wide. Oxides' gaps may be further off.", "relaxation_energies": "Missed. 20 were too large by 0.17 eV on average (53% of the measured mean), as an offset and not a factor, and the other hybrids' were larger still. In GaN about 0.07 eV of that comes from how the measured ones are defined. Changes within a host were good to 28%, and those over 0.1 eV had the right sign in 96% of pairs. Ten phonon energies were 37% too low, largely as they leave out the ions beyond the cell.", "light": "Missed. All 16 energies were too low, by 0.45 eV on average (17%; DD-r²SCAN's missed by 12% and HISS's by 11%) and by up to 1.3 in ZnO, though changes over 0.2 eV within a host all had the right sign. Ten widths in GaN were within 11% on average, but their order was unreliable.", "cross_sections": "Missed badly. 30 of 44 got a value. The 16 that release under three times their relaxation energy were off by a median factor of 10, and by up to 10⁵. The other 14 were off by a median factor of about 6,000, and by up to 10¹⁰ or more, nearly all too low, as were all 7 at attractive centres.", "barriers": "Missed. The cross-sections' own had a value for only 11, which missed by 0.02 eV on average, or as much as their size. Of the 16 classical barriers on the curves, 8 were under 0.1 eV, and the rest were 0.12 to 2.3 eV. So a high barrier or a small cross-section here doesn't show that the real capture is slow."}, "known_error": "A random sample, of 69 levels of 25 defects, was repeated in HSE06 in a cell about twice as large, at one k-point. In gaps over 2 eV the levels moved by 0.3% of the gap on average, the relaxation energies by 1.5% of their mean and the barriers by 5% of theirs. In narrower gaps those were 1.3%, 7% and 27%, the last mostly in a few cases. Cross-sections typically moved under twofold, but at worst by over 10⁵ (in Ge). By the later, fuller set of those repeats, about one in nine distances between the minima, and one in seven Huang–Rhys factors, moved by 10% or more. Searching 26 crossings in all coordinates changed their barriers by about 20% of their mean, and lowered 5 by over 0.1 eV. In a small cell, VASP's HSE06 repeated 172 sums of the two relaxation energies to 0.3% of their mean in the wider gaps, and to 0.5% in the narrower. In one more it ended in another electronic state, and was 55% higher. A barrier that rests on an extended curve is rough. Searching 61 defects again, with three times the random moves, found a lower state at 7 of their 183 stable charges (4%).", "definitions": "Q is the mass-weighted distance along the straight line from the higher charge's minimum (x = 0) to the lower's (x = 1). A charge's relaxation energy is its energy at the other's structure above its own minimum. Its phonon energy is from the cell's curvature along Q about that minimum, and its Huang–Rhys factor counts the phonons in its relaxation. A barrier on the curves is the least classical energy at which the two states meet, with the carrier at its band's edge. Tunnelling or a crossing off the line can make a real activation energy far lower, and a repulsive centre's field adds to it. Marcus's is (released − λ)²/4λ, for the mean relaxation energy λ, where the two are within twofold. A capture is inverted if it releases more than the final charge's relaxation energy. Light's energies are vertical ones, between the level and that band's edge. They're given where they lie in the gap and both charges keep the carrier on the defect, and don't show that it glows. A width is at half height, for a Gaussian. It takes one vibration along the line for all those in the cell, and so is narrower than they would give wherever soft and stiff ones both take part. A cross-section is for direct capture by many phonons alone, into one final structure, and is the coefficient over √(3kT/m), with the density-of-states mass. It leaves out capture through excited or hydrogen-like states, other vibrations, Auger capture and light, so a real one can be far larger. The carrier is taken to be in its band, though many oxides trap holes by themselves. A host's atom between the sites, with an empty site beside it, has sometimes just swung aside by about 1 Å, with its bonds whole. A small v is a vacancy.", "notes_with_values_in_HSE06_unless_they_name_another_method": ["Some of these results are doubtful; see the notes after them."], "band_gap_eV": {"HSE06": 5.77, "DD-r²SCAN": 6.95, "HISS": 6.62, "r²SCAN": 4.99}, "level_above_valence_band_eV": {"HSE06": 4.47, "DD-r²SCAN": 5.16, "HISS": 5.11, "r²SCAN": 3.88}, "distance_between_the_minima_u½Å": {"HSE06": 1.76, "DD-r²SCAN": 1.89, "HISS": 1.93, "r²SCAN": 1.79}, "longest_move_of_an_atom_Å": {"HSE06": 0.24, "DD-r²SCAN": 0.27, "HISS": 0.28, "r²SCAN": 0.25}, "part_of_each_relaxation_energy_from_ions_beyond_the_cell_eV": 0.21, "states": [{"charge": -1, "net_spin_μB": 1, "structure_in_HSE06": "One B lies on a 4-fold site of Si, with 4 N at 1.59 to 1.61 Å. One P lies on a 4-fold site of Si, with 4 N at 1.67 to 1.78 Å. Those two atoms are 3.04 Å apart.", "relaxation_energy_eV": {"HSE06": 1.84, "DD-r²SCAN": 2.02, "HISS": 2.09, "r²SCAN": 1.82}, "phonon_energy_meV": {"HSE06": 66, "DD-r²SCAN": 67, "HISS": 68, "r²SCAN": 64}, "Huang_Rhys_factor": {"HSE06": 27.0, "DD-r²SCAN": 29.0, "HISS": 30.0, "r²SCAN": 27.0}}, {"charge": -2, "net_spin_μB": 0, "structure_in_HSE06": "One B lies on a 4-fold site of Si, with 4 N at 1.53 to 1.63 Å. One P lies 0.48 Å from a 4-fold site of Si, with 4 N at 1.69 to 2.05 Å and 1 Si at 2.18 Å. Those two atoms are 3.07 Å apart.", "relaxation_energy_eV": {"HSE06": 1.67, "DD-r²SCAN": 1.79, "HISS": 1.84, "r²SCAN": 1.61}, "phonon_energy_meV": {"HSE06": 74, "DD-r²SCAN": 71, "HISS": 70, "r²SCAN": 72}, "Huang_Rhys_factor": {"HSE06": 21.0, "DD-r²SCAN": 24.0, "HISS": 25.0, "r²SCAN": 21.0}}], "electron_capture": {"reaction": "B_Si–P_Si(-1) + e⁻ → B_Si–P_Si(-2)", "centre": "repulsive", "energy_released_eV": {"HSE06": 1.3, "DD-r²SCAN": 1.79, "HISS": 1.51, "r²SCAN": 1.11}, "barrier_on_the_curves_eV": {"HSE06": 0.03, "DD-r²SCAN": 0.0, "HISS": 0.02, "r²SCAN": 0.06}, "Marcus's_barrier_eV": {"HSE06": 0.03, "DD-r²SCAN": 0.0, "HISS": 0.03, "r²SCAN": 0.05}, "absorbed_light_that_frees_the_carrier_eV": {"HSE06": 3.14, "DD-r²SCAN": 3.82, "HISS": 3.61, "r²SCAN": 2.93}, "doubts_on_the_cross_section": "With the coupling at B_Si–P_Si(-1) instead, HSE06 gives 8.4e-18 cm².", "direct_multiphonon_cross_section_at_300_K_cm²": {"HSE06": 4.7e-19, "DD-r²SCAN": 1.3e-18, "HISS": 6.9e-19, "r²SCAN": 2.3e-19}, "its_range_among_the_hybrids_in_decades": 0.4, "in_HSE06": {"coupling_eV_per_u½Å": 0.011, "coupling_taken_at": "B_Si–P_Si(-2)", "Sommerfeld_factor_at_300_K": 0.0019, "coefficient_at_300_K_cm³_per_s": 6.5e-12, "cross_section_cm²": {"150 K": 7.2e-20, "450 K": 1.1e-18}, "its_activation_energy_near_300_K_eV": 0.06}}, "hole_capture": {"reaction": "B_Si–P_Si(-2) + h⁺ → B_Si–P_Si(-1)", "centre": "attractive", "energy_released_eV": {"HSE06": 4.47, "DD-r²SCAN": 5.16, "HISS": 5.11, "r²SCAN": 3.88}, "barrier_rests_on_an_extended_curve_in": "HSE06, DD-r²SCAN and r²SCAN", "Marcus's_barrier_eV": {"HSE06": 1.05, "DD-r²SCAN": 1.38, "HISS": 1.25, "r²SCAN": 0.68}, "emitted_light_eV": {"HSE06": 2.62, "DD-r²SCAN": 3.13, "HISS": 3.02, "r²SCAN": 2.06}, "its_width_at_0_K_eV": {"HSE06": 0.85, "DD-r²SCAN": 0.87, "HISS": 0.88, "r²SCAN": 0.82}, "doubts_on_the_cross_section": "An attractive centre often captures much faster through its hydrogen-like states.", "direct_multiphonon_cross_section_at_300_K_cm²": {"HSE06": 1.3e-22, "DD-r²SCAN": "under 1e-24", "HISS": 3.4e-24, "r²SCAN": 4.2e-20}, "in_HSE06": {"coupling_eV_per_u½Å": 0.0076, "coupling_taken_at": "B_Si–P_Si(-1)", "Sommerfeld_factor_at_300_K": 41.0, "coefficient_at_300_K_cm³_per_s": 1.5e-15, "cross_section_cm²": {"150 K": 1.4e-22, "450 K": 3e-22}, "its_activation_energy_near_300_K_eV": 0.03}}, "agreement_between_methods": {"the_level_lies": {"in the gap's upper half": "HSE06, DD-r²SCAN, HISS and r²SCAN"}, "the_lower_barrier_on_the_curves_is": {"the electron's": "HSE06, DD-r²SCAN, HISS and r²SCAN"}, "the_electron's_capture_is": {"not inverted": "HSE06, DD-r²SCAN, HISS and r²SCAN"}, "the_hole's_capture_is": {"inverted": "HSE06, DD-r²SCAN, HISS and r²SCAN"}, "range_of_λ_among_the_hybrids_as_percent_of_its_mean": 11}, "atoms_in_HSE06": {"orbital_that_takes_the_carrier": "By Löwdin's projections at x = 0.5 and one k-point, which can make like atoms differ, it has 34% on P1 (mostly p), 15% on Si1 (mostly p), 11% on N3 (mostly p), 6% on N6 (mostly p) and 5% on N5 (mostly p), and 3% on the half of the atoms that is furthest from the defect.", "bonds_and_near_distances_that_change_most_Å_from_-1_to_-2": ["Si1–P1 2.519 → 2.180", "N7–P1 1.785 → 2.055", "Si1–N9 1.787 → 1.880", "N3–B1 1.603 → 1.531", "Si3–N7 1.763 → 1.714", "Si2–N7 1.766 → 1.721"], "columns": "atom | place at x = 0, in Å from the defect's middle | move to x = 1, in Å | moments at x = 0 and 1, in μB | Bader charges likewise", "nearest_atoms": ["B1 | 1.17 0.77 -0.60 | 0.04 0.01 0.01 | 0.04 0.00 | 2.25 2.26", "P1 | -1.17 -0.77 0.60 | -0.08 -0.04 -0.22 | 0.32 0.00 | 2.93 2.00", "N1 | 2.42 -0.21 -0.61 | 0.04 0.00 0.00 | 0.01 0.00 | -2.33 -2.33", "N2 | 1.12 1.65 0.73 | 0.05 0.01 0.02 | 0.00 0.00 | -2.33 -2.33", "N3 | -0.14 -0.17 -0.57 | 0.10 0.05 -0.01 | 0.11 0.00 | -2.25 -2.18", "N4 | 1.10 1.64 -1.95 | 0.04 0.01 0.00 | 0.00 0.00 | -2.32 -2.31", "N5 | -2.69 -0.03 0.85 | -0.02 0.02 0.00 | 0.07 0.00 | -2.31 -2.31", "N6 | -1.31 -2.46 0.87 | 0.00 -0.03 0.01 | 0.07 0.00 | -2.29 -2.29", "N7 | -0.38 -0.30 2.13 | 0.01 0.01 0.03 | 0.01 0.00 | -2.28 -2.20", "Si1 | -1.12 -0.75 -1.92 | -0.06 -0.02 0.12 | 0.13 0.00 | 3.11 3.10", "Si3 | -1.12 -0.78 3.65 | 0.02 0.01 -0.02 | 0.00 0.00 | 3.18 3.17", "N8 | -1.31 -2.49 -2.05 | 0.00 -0.04 -0.05 | 0.03 0.00 | -2.40 -2.39", "N9 | -0.33 -0.28 -3.45 | -0.02 0.00 0.03 | 0.00 0.00 | -2.38 -2.37"]}, "curves_in_HSE06": {"columns": "x | Q in u½Å | the cell's energy in eV above its own minimum, of B_Si–P_Si(-1) | of B_Si–P_Si(-2). Brackets mark a point that the curve leaves out, as one charge's electrons are changing their state there or before it, and a dash one that wasn't obtained.", "points": ["-1.37 | -2.40 | 2.622 | –", "-0.96 | -1.68 | 1.365 | (3.572)", "-0.62 | -1.09 | 0.593 | (2.859)", "-0.30 | -0.52 | 0.138 | 2.154", "0.00 | 0.00 | 0.000 | 1.463", "0.25 | 0.44 | 0.100 | 0.904", "0.50 | 0.88 | 0.402 | 0.435", "0.75 | 1.32 | 0.912 | 0.117", "1.00 | 1.76 | 1.637 | 0.000", "1.28 | 2.25 | 2.704 | 0.168", "1.52 | 2.67 | 3.850 | 0.624", "1.76 | 3.09 | (5.109) | 1.427", "1.99 | 3.50 | – | 2.631"]}, "host_crystal": {"primitive_cell_Å": ["0.0000 0.0000 -2.9061", "3.8027 -6.5865 0.0000", "-7.6055 0.0000 0.0000"], "supercell_matrix": [[0, 2, 1], [0, 1, -1], [-4, -1, 0]], "nearest_image_Å": 13.2, "means_over_directions_in_r²SCAN": {"optical_permittivity": 4.02, "static_permittivity": 7.75, "mean_longitudinal_optical_phonon_meV": 130}, "masses_of_one_band_and_valley_in_HSE06": {"electron": {"density_of_states": 0.71, "harmonic_mean": 0.47}, "hole": {"density_of_states": 1.0, "harmonic_mean": 0.96}}}, "notes_on_the_results": {"notes_with_values_in_HSE06_unless_they_name_another_method": ["B_Si–P_Si(-1) is never the lowest charge (a negative U), by at least 0.61 eV: 0 and -2 are equal at 4.41 eV from the valence band's edge.", "This B_Si–P_Si(-2) lies 0.67 eV above the lowest that was found at that charge, and so is metastable. The level between the two charges' lowest states is at 3.80 eV from the valence band's edge.", "In the search for starts this pair at -2 lay above its separated parts at every Fermi level, so there it isn't bound, and would last only while they can't move."]}, "run_times": ["HSE06 relaxation and search for lower electronic states in our DFT code, 4 runs (168 atoms): 17 to 26 s each on one H100.", "HSE06 in our DFT code: both charges' relaxations, the points of both curves, and the searches for lower electronic states (168 atoms): 128 s on one H100.", "HSE06 relaxation of the perfect supercell, and band edges in the primitive cell, in our DFT code (168 atoms): 27 s on one H200.", "HSE06 electron–phonon couplings with the band edges in our DFT code (168 atoms): 118 s on one H100.", "DD-r²SCAN in our DFT code: both charges' relaxations, the points of both curves, and the searches for lower electronic states (168 atoms): 167 s on one H100.", "DD-r²SCAN relaxation of the perfect supercell, and band edges in the primitive cell, in our DFT code (168 atoms): 17 s on one H200.", "HISS in our DFT code: both charges' relaxations, the points of both curves, and the searches for lower electronic states (168 atoms): 179 s on one H100.", "HISS relaxation of the perfect supercell, and band edges in the primitive cell, in our DFT code (168 atoms): 37 s on one H200.", "r²SCAN in our DFT code: both charges' relaxations, the points of both curves, and the searches for lower electronic states (168 atoms): 470 s on 32 vCPUs (AMD EPYC 9755).", "r²SCAN relaxation of the perfect supercell, and band edges in the primitive cell, in our DFT code (168 atoms): 12 s on 32 vCPUs (AMD EPYC)."]}